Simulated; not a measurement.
{"formula": "AgAlSnTe4", "space_group": "I-4", "property": "Seebeck coefficient against doping and temperature", "of": {"carriers": "holes"}, "method": {"name": "Boltzmann equation at a constant relaxation time, on r²SCAN's bands with spin–orbit coupling and without rVV10", "program": "The DFT code and BoltzTraP2 26.3.1", "known_error": "In our tests on 18 doped crystals with gaps under 1 eV in r²SCAN, it missed 76 measured coefficients by 24 μV/K in the median, and nine in ten by under 100."}, "notes": ["BoltzTraP2 interpolated the bands from 143 k-points that symmetry leaves distinct, and misses further points near the edges by about 1 meV.", "The undoped values hang on the gap, and the coefficient above all on the assumption that electrons and holes have the same relaxation time. At 300 and 600 K they hold only for a perfect crystal, since a real one's defects can outnumber so few carriers. At 300 K the coefficient can be tens of μV/K off, since the sums count no state over 18 kT from the Fermi level.", "Each mass is that of one parabolic band with as many holes and the same conductivity or Seebeck coefficient. Those are of the holes alone, and count the undoped crystal's own among them.", "The values without an axis are for grains of all orientations side by side.", "While one sign of carrier conducts, the coefficient depends on how the relaxation time changes with energy, and not on its length. The second set of values has scattering in proportion to the density of states, which in doped crystals missed measurements by more, nearly always falling short, and sometimes had the wrong sign.", "Doping only moves the Fermi level in the static crystal's bands, which is crude at 10²¹ per cm³. Phonon drag and polarons are left out, and whether the crystal can be so doped or so heated isn't calculated.", "The remaining notes are on the crystal's structure and ground state.", "r²SCAN+rVV10 puts Cu's and Ag's filled d levels too high, so such a compound's gap is typically 0.6 to 1.1 eV too narrow, and can close.", "With spin–orbit coupling a gap in r²SCAN+rVV10 is usually too narrow, so it needn't be nearer the real one than the gap without."], "caution": "Some of these results are doubtful; see the notes after them.", "values": {"net_doping_per_cm3": [1e+18, 1e+19, 1e+20, 1e+21], "seebeck_coefficient_microvolt_per_K": {"300 K": [335, 166, 91, 52], "600 K": [493, 316, 181, 93], "900 K": [130, 400, 253, 122]}, "seebeck_coefficient_with_scattering_by_density_of_states_microvolt_per_K": {"300 K": [250, 77, 3, 8], "600 K": [363, 180, 40, 11], "900 K": [24, 241, 96, 19]}, "seebeck_coefficient_by_axis_microvolt_per_K": {"a": {"300 K": [329, 160, 88, 50], "600 K": [487, 308, 175, 88], "900 K": [190, 397, 246, 115]}, "c": {"300 K": [358, 190, 99, 56], "600 K": [513, 341, 195, 103], "900 K": [12, 410, 271, 136]}}, "conductivity_over_relaxation_time_1e18_per_ohm_m_s": {"300 K": [0.08, 0.68, 4.0, 28], "600 K": [0.049, 0.46, 3.6, 26], "900 K": [0.11, 0.36, 3.1, 23]}, "conductivity_over_relaxation_time_by_axis_1e18_per_ohm_m_s": {"a": {"300 K": [0.096, 0.8, 4.3, 29], "600 K": [0.056, 0.52, 3.9, 27], "900 K": [0.1, 0.39, 3.3, 23]}, "c": {"300 K": [0.047, 0.43, 3.3, 25], "600 K": [0.036, 0.35, 3.0, 24], "900 K": [0.11, 0.3, 2.7, 22]}}, "undoped_seebeck_coefficient_microvolt_per_K": {"300 K": 101, "600 K": -45, "900 K": -54}, "undoped_seebeck_coefficient_with_scattering_by_density_of_states_microvolt_per_K": {"300 K": 364, "600 K": -16, "900 K": -111}, "undoped_seebeck_coefficient_by_axis_microvolt_per_K": {"a": {"300 K": 313, "600 K": 61, "900 K": 12}, "c": {"300 K": -374, "600 K": -239, "900 K": -167}}, "undoped_conductivity_over_relaxation_time_1e18_per_ohm_m_s": {"300 K": 1e-05, "600 K": 0.0079, "900 K": 0.1}, "undoped_conductivity_over_relaxation_time_by_axis_1e18_per_ohm_m_s": {"a": {"300 K": 1e-05, "600 K": 0.0077, "900 K": 0.099}, "c": {"300 K": 9.3e-06, "600 K": 0.0084, "900 K": 0.12}}, "undoped_carriers_of_each_sign_per_cm3": {"300 K": 67000000000000.0, "600 K": 7.4e+16, "900 K": 1.2e+18}, "fermi_level_below_the_valence_band_top_eV": {"300 K": [-0.03, 0.04, 0.15, 0.36], "600 K": [-0.15, -0.03, 0.12, 0.34], "900 K": [-0.27, -0.14, 0.05, 0.3]}, "conductivity_mass_in_electron_masses": {"300 K": [0.35, 0.42, 0.71, 1.0], "600 K": [0.58, 0.61, 0.78, 1.1], "900 K": [0.8, 0.81, 0.91, 1.2]}, "seebeck_mass_in_electron_masses": {"300 K": [0.29, 0.33, 0.69, 1.8], "600 K": [0.54, 0.58, 0.87, 1.6], "900 K": [0.89, 0.91, 1.1, 1.5]}, "highest_power_factor_over_relaxation_time_1e10_W_per_m_K2_s": {"300 K": 7.5, "600 K": 22, "900 K": 35}, "doping_at_that_power_factor_per_cm3": {"300 K": 1e+21, "600 K": 9e+20, "900 K": 8e+20}, "seebeck_coefficient_at_that_power_factor_microvolt_per_K": {"300 K": 52, "600 K": 97, "900 K": 135}, "with_a_coefficient_of_at_least_100_microvolt_per_K": {"highest_power_factor_over_relaxation_time_1e10_W_per_m_K2_s": {"300 K": 2.7, "600 K": 22}, "doping_at_that_power_factor_per_cm3": {"300 K": 6e+19, "600 K": 8e+20}, "seebeck_coefficient_at_that_power_factor_microvolt_per_K": {"300 K": 101, "600 K": 100}}, "gap_of_these_bands_eV": 0.58}, "structure": {"cell": {"a": 6.252, "c": 11.812}, "sites": [["Ag", "2a", 0, 0, 0], ["Al", "2c", 0, 0.5, 0.25], ["Sn", "2b", 0, 0, 0.5], ["Te", "8g", 0.2382, 0.2608, 0.6424]], "relaxed_in": "r²SCAN+rVV10", "starting_structure": "a calculated one, made by putting other elements into a structure from the Materials Project or the Crystallography Open Database and relaxing it with the learned potential PET-OMat"}, "ground_state": {"method": "r²SCAN+rVV10", "program": "dft", "energy_above_hull_meV_per_atom": 8, "magnetic_order": "none"}, "notes_on_the_results": {"notes": ["The undoped crystal's own electrons and holes change the coefficient by 10 μV/K or more up to 10¹⁹ per cm³ at 900 K, and the second set's often at heavier doping and lower temperature too. Those values hang on the gap, and on giving electrons and holes the same relaxation time. r²SCAN usually makes a gap too narrow. HSE06 gives these bands a gap of 0.96 eV.", "The bands have a gap of 0.58 eV, against a gap of 0.80 eV without spin–orbit coupling.", "Within 0.3 eV of their top, the valence bands have maxima at Γ (one valley) and at Γ (one valley, 0.23 eV lower).", "The highest power factor is sought among the dopings of 10¹⁷ to 10²¹ per cm³ that give the coefficient the carriers' own sign, and leave the Fermi level within 0.5 eV of the gap. At 300 K it is still rising at one of those limits. At 300 and 600 K its coefficient is under 100 μV/K in size, so the carriers' own conduction of heat would leave a poor thermoelectric."]}, "run_times": {"this_property": ["r²SCAN single point, 2 runs (7 atoms): 6 s (36 k-points) and 10 s (200 k-points) on 4 vCPUs.", "r²SCAN single point with band energies, 2 runs (7 atoms, 5×5×5 k-mesh): 6 s (bands at 6 k-points) and 19 s (bands at 87 k-points) on 4 vCPUs (AMD EPYC).", "r²SCAN+SOC single point with band energies, 3 runs (7 atoms, 75 k-points): from 16 s (bands at 34 k-points) to 32 s (bands at 106 k-points) on 16 vCPUs (AMD EPYC), summing to 66 s.", "r²SCAN+SOC single point with band energies (7 atoms, 75 k-points, bands at 3 k-points): 28 s on 4 vCPUs (AMD EPYC).", "BoltzTraP2, band interpolation and Boltzmann transport (7 atoms, 8 bands, 143 irreducible k-points): 8 s on 4 vCPUs (Intel Xeon).", "BoltzTraP2, band interpolation and search for valleys (7 atoms, 8 bands, 143 irreducible k-points): 8 s on 4 vCPUs (Intel Xeon).", "Together these used 23 vCPU-minutes."]}}